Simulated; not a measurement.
{"formula": "KLu2F7", "space_group": "Cmmm", "property": "effective masses", "method": {"name": "r²SCAN without spin–orbit coupling or phonons, as the bare bands' conductivity masses, averaged over each edge's carriers at 300 K", "program": "The DFT code and BoltzTraP2 26.3.1", "known_error": "We have no test on bands as narrow as its holes', whose masses depend strongly on the functional, and whose real carriers often hop as small polarons, while in our tests the electrons' masses of 12 semiconductors were 8% off HSE06's."}, "notes": ["A carrier's mass is the harmonic mean over directions.", "The distance to the next band is the least at one k-point, among the states within 0.1 eV of the edge.", "Spin–orbit coupling on its heavy atoms can change the masses markedly.", "r²SCAN puts lutetium's filled 4f level too high, so it may form the valence top here or mix into it, where a real crystal's doesn't.", "Coordinates of k are in the reciprocal axes of the conventional cell.", "The remaining notes are on the crystal's structure and ground state.", "r²SCAN puts Lu's filled 4f levels above fluorine's 2p band, so a fluoride's gap can be too narrow in r²SCAN. In our tests two Lu fluorides' gaps lay 1.2 to 1.3 eV under those with Y in place of Lu, against 0.2 to 0.3 in HSE06.", "The gap of a halide in r²SCAN is typically 25 to 35% too narrow, by our tests."], "caution": "Some of these results are doubtful; see the notes after them.", "structure": {"cell": {"a": 6.867, "b": 11.006, "c": 4.25}, "sites": [["K", "2a", 0, 0, 0], ["Lu", "4j", 0, 0.3056, 0.5], ["F", "2c", 0.5, 0, 0.5], ["F", "4i", 0, 0.2889, 0], ["F", "8q", 0.1895, 0.1429, 0.5]], "relaxed_in": "r²SCAN", "starting_structure": "a calculated one, made by putting other elements into a structure from the Materials Project or the Crystallography Open Database and relaxing it with the learned potential PET-OMat"}, "values": {"electron_mass_mₑ": 0.58, "electron_masses_by_direction_mₑ": {"along c": 0.53, "along a": 0.61, "along b": 0.62}, "electron_density_of_states_mass_mₑ": 0.58, "effective_density_of_conduction_states_at_300_K_per_cm3": 1.1e+19, "conduction_bottom_at": "Γ", "distance_to_the_next_conduction_band_eV": 1.87, "hole_mass_mₑ": 6.6, "hole_masses_by_direction_mₑ": {"along a": 6.3, "along c": 6.6, "along b": 7.2}, "hole_density_of_states_mass_mₑ": 15, "effective_density_of_valence_states_at_300_K_per_cm3": 1.5e+21, "valence_top_at": "zone-boundary point k = (0, 1, 0)", "distance_to_the_next_valence_band_eV": 0.0}, "ground_state": {"method": "r²SCAN", "program": "dft", "energy_above_hull_meV_per_atom": 33, "magnetic_order": "none"}, "notes_on_the_results": {"notes": ["HSE06 puts the valence top at Γ, so the holes' masses may differ from these.", "With spin–orbit coupling the valence top is at Γ, so the holes' masses may differ from these.", "The remaining notes are on the crystal's structure and ground state.", "The crystal lies 33 meV per atom above another structure of this formula, one built by analogy with a form of KTm₂F₇, in space group C2/m."]}, "run_times": {"this_property": ["r²SCAN single point with band energies, 2 runs (10 atoms, 60 k-points): 10 s (bands at 1 k-point) and 19 s (bands at 64 k-points) on 4 vCPUs (Intel Xeon).", "r²SCAN single point with band energies, 4 runs (10 atoms, 60 k-points): from 8 s to 22 s (both of those: bands at 320 k-points) on 16 vCPUs (Intel Xeon), summing to 63 s.", "BoltzTraP2, band interpolation and Boltzmann transport (10 atoms, 15 bands, 447 irreducible k-points): 7 s on 4 vCPUs (AMD EPYC).", "Together these used 19 vCPU-minutes."]}}